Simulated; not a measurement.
{"formula": "KNaSmTaO5", "space_group": "P4/nmm", "property": "electronic permittivity and Born charges", "method": {"name": "HSE06 perturbation theory, with the ions held, on the structure from r²SCAN", "program": "our DFT code", "known_error": "In our tests of HSE06 on 19 crystals without moments, the electronic permittivity was typically 2% from the measured one, and at worst 35% too low, but no tested crystal had 4f in the core."}, "notes": ["The indices and the reflectance, at normal incidence, hold well below the gap and above the vibrations, and the polarisability is by Clausius and Mossotti's relation. A single permittivity is a mean over directions, and the single index and the reflectance follow from the mean electronic permittivity. The principal indices are listed lowest first, and the birefringence is their spread.", "Tensors have x along a and y in the plane of a and b, and a Born tensor is that of the atom at its site's listed position, with a row for each direction of the field. An element's sites are numbered in the structure's order.", "The structure's stability wasn't tested in HSE06.", "The values leave out spin–orbit coupling.", "The remaining notes are on the crystal's structure and ground state.", "Sm is calculated as trivalent, with its 4f electrons held in the core, so their moment and levels are left out. Its PAW file is pslibrary's, regenerated with an added f projector that was set by agreement with VASP.", "Sm's empty 4f level may really lie below the conduction band, and narrow the gap.", "The gap in r²SCAN is usually too narrow, unless a real 4f level lies inside it.", "The ground state's values with spin–orbit coupling are our DFT code's without it, plus the changes that VASP finds in r²SCAN, since our DFT code can't add it with our PAW files that hold 4f electrons in the core."], "structure": {"origin_choice": 2, "cell": {"a": 5.691, "c": 8.226}, "sites": [["K", "2a", 0.75, 0.25, 0], ["Na", "2c", 0.25, 0.25, 0.2411], ["Sm", "2b", 0.75, 0.25, 0.5], ["Ta", "2c", 0.25, 0.25, 0.7407], ["O", "2c", 0.25, 0.25, 0.9649], ["O", "8j", 0.0187, 0.0187, 0.6693]], "relaxed_in": "r²SCAN", "starting_structure": "a calculated one from the Materials Project"}, "values": {"electronic_permittivity": 3.11, "refractive_index": 1.76, "principal_refractive_indices": [1.735, 1.777, 1.777], "birefringence": 0.043, "reflectance_below_the_gap": 0.076, "electronic_polarisability_Å3_per_formula_unit": 13.1, "electronic_permittivity_tensor": [[3.16, 0, 0], [0, 3.16, 0], [0, 0, 3.01]], "born_charges_e": [{"site": "K", "mean": 1.22, "tensor": [[1.18, 0, 0], [0, 1.18, 0], [0, 0, 1.31]]}, {"site": "Na", "mean": 1.19, "tensor": [[1.19, 0, 0], [0, 1.19, 0], [0, 0, 1.17]]}, {"site": "Sm", "mean": 3.77, "tensor": [[3.97, 0, 0], [0, 3.97, 0], [0, 0, 3.37]]}, {"site": "Ta", "mean": 4.26, "tensor": [[4.68, 0, 0], [0, 4.68, 0], [0, 0, 3.43]]}, {"site": "O1", "mean": -1.81, "tensor": [[-1.14, 0, 0], [0, -1.14, 0], [0, 0, -3.13]]}, {"site": "O2", "mean": -2.16, "tensor": [[-2.47, -0.26, -0.58], [-0.26, -2.47, -0.58], [-0.32, -0.32, -1.54]]}]}, "ground_state": {"method": "r²SCAN", "program": "our DFT code", "energy_above_hull_meV_per_atom": 0, "magnetic_order_without_4f_moments": "none"}, "run_times": {"this_property": ["Our DFT code, HSE06 single point (18 atoms, 8 k-points): 25 s on 16 vCPUs (AMD EPYC).", "Our DFT code, HSE06 DFPT permittivity and Born charges with their ground state (18 atoms, 8 k-points): 1.8 min on 16 vCPUs (AMD EPYC).", "Together these used 36 vCPU-minutes."]}}